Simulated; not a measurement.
{"formula": "Ra3TiTa2O9", "space_group": "P-1", "property": "electric field gradients and quadrupole couplings", "method": {"name": "r²SCAN+U (U = 1.4 eV on Ti)", "program": "dft", "known_error": "In our tests on 74 crystals, none a known magnet or with a U, 83 quadrupole couplings lay typically 10% from the measured ones, but small ones can be far off, and in four salts with nearly degenerate d orbitals Fe's Mössbauer splittings were mostly 1.6 to 3 times too large."}, "notes": ["The gradients are for atoms at rest. Vzz is the tensor's principal value of largest size. A coupling is the size of eQVzz/h, for the isotope's tabulated quadrupole moment Q (Stone, IAEA, INDC(NDS)-0833, 2021). A site's number counts its element's sites in the structure's order.", "Spin–orbit coupling is left out, which can move the gradients at and beside Ta. In our tests it moved some heavy elements' by next to nothing, and Bi's in Bi₂Se₃ by over half.", "We haven't compared a gradient at Ra1 and Ra2 with measurement, so the known error doesn't cover it.", "The gradients are those of the magnetic state, whose order, uneven filling of the orbitals or slight distortion can give a site a gradient or an asymmetry that the structure's symmetry forbids. Where it makes a site's atoms differ, the largest is given. An NQR line leaves out the hyperfine field of that order, which would split it.", "The remaining notes are on the crystal's structure and ground state.", "Nearly all the compounds of Ra from which the hull is built are copies of like elements' compounds, so a missing competing phase is likelier than usual.", "r²SCAN+U can choose the wrong magnetic order, or give one to a crystal that really has none.", "A U can give moments to a compound with one d electron that really has none, as it does the metal SrVO₃, and VO₂, whose ions really pair.", "With a U, an order of the d orbitals can distort a crystal far more than it really does."], "caution": "The crystal's structure or ground state is in some doubt; see the notes after the results.", "values": {"sites": {"Ra1": {"Vzz_1e21_V_per_m2": 1.13, "asymmetry": 0.34}, "Ra2": {"Vzz_1e21_V_per_m2": 1.9, "asymmetry": 0.46}, "Ti": {"Vzz_1e21_V_per_m2": 4.73, "asymmetry": 0.66, "Vzz_axis": "at 52° to its shortest bond (to O)", "isotope": "49Ti", "quadrupole_coupling_size_MHz": 28.3, "highest_NQR_line_MHz": 5.78}, "Ta": {"Vzz_1e21_V_per_m2": 2.68, "asymmetry": 0.45, "isotope": "181Ta", "quadrupole_coupling_size_MHz": 205, "highest_NQR_line_MHz": 43.1}, "O1": {"Vzz_1e21_V_per_m2": 2.96, "asymmetry": 0.05, "isotope": "17O", "quadrupole_coupling_size_MHz": 1.83, "highest_NQR_line_MHz": 0.549}, "O2": {"Vzz_1e21_V_per_m2": 2.98, "asymmetry": 0.13, "isotope": "17O", "quadrupole_coupling_size_MHz": 1.84, "highest_NQR_line_MHz": 0.551}, "O3": {"Vzz_1e21_V_per_m2": 2.85, "asymmetry": 0.07, "isotope": "17O", "quadrupole_coupling_size_MHz": 1.77, "highest_NQR_line_MHz": 0.529}, "O4": {"Vzz_1e21_V_per_m2": 1.37, "asymmetry": 0.21, "isotope": "17O", "quadrupole_coupling_size_MHz": 0.847, "highest_NQR_line_MHz": 0.252}, "O5": {"Vzz_1e21_V_per_m2": 1.4, "asymmetry": 0.24, "isotope": "17O", "quadrupole_coupling_size_MHz": 0.868, "highest_NQR_line_MHz": 0.257}, "O6": {"Vzz_1e21_V_per_m2": 1.4, "asymmetry": 0.14, "isotope": "17O", "quadrupole_coupling_size_MHz": 0.867, "highest_NQR_line_MHz": 0.259}}}, "structure": {"cell": {"a": 5.87, "b": 5.878, "c": 7.217, "alpha": 90.2, "beta": 90.25, "gamma": 119.73}, "sites": [["Ra", "1a", 0, 0, 0], ["Ra", "2i", 0.3351, 0.6708, 0.3361], ["Ti", "1b", 0, 0, 0.5], ["Ta", "2i", 0.3327, 0.6655, 0.827], ["O", "1c", 0, 0.5, 0], ["O", "1d", 0.5, 0, 0], ["O", "1e", 0.5, 0.5, 0], ["O", "2i", 0.1724, 0.3461, 0.6782], ["O", "2i", 0.1724, 0.825, 0.6774], ["O", "2i", 0.3505, 0.176, 0.3214]], "relaxed_in": "r²SCAN+U (U = 1.4 eV on Ti)", "starting_structure": "a guess, made by putting other elements into another crystal's structure, with its cell estimated from like compounds, by learned potentials and a fit to DFT's volumes"}, "ground_state": {"method": "r²SCAN+U", "program": "dft", "energy_above_hull_meV_per_atom": 0, "magnetic_order": "antiferromagnetic"}, "notes_on_the_results": {"notes": ["The remaining notes are on the crystal's structure and ground state.", "The crystal's structure is within 0.1 Å of space group P-3m1.", "The crystal's relaxation began in space group P-3m1 with 15 atoms in the primitive cell, and didn't keep that symmetry.", "The electrons with a U may settle in several states, and this is the lowest that a search found in this cell."]}, "run_times": {"this_property": ["r²SCAN+U single point with electric field gradients (30 atoms, 90 k-points, spin-polarised): 57 s on 16 vCPUs (Intel Xeon)."]}}